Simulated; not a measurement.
{"molecule": "HOI", "what": "The cross section and rate for the ionisation of hypoiodous acid by electrons, with its polarisability, in the gas", "formula": "HIO", "about": "Each species is calculated as one molecule in vacuum, in its lowest form found. Molecules are chosen to fill series, and some have never been made.", "series": ["The ions of the compounds HOX, in the gas", "The ions of MHI, in the gas", "The ions of OHX, in the gas"], "method": {"structure": "The lowest form found of the neutral, a singlet, from starts that the learned potential OrbMol-v2 proposed. It was relaxed in ωB97X-D3(BJ), in PySCF.", "cross_section": "The binary-encounter-Bethe (BEB) model of Kim and Rudd (Phys. Rev. A 50, 3954), a formula with no fitted constant, on the binding and kinetic energies of Hartree–Fock orbitals from PySCF 2.15.1. Those are in def2-TZVP. The level with the largest share (91%) of the orbital that ωB97X-D3(BJ)'s ion lacks is moved to ωB97M-V's vertical ionisation energy, as is any that lies above that, and the others keep Hartree–Fock's energies, which are often too deep. The rates depend strongly on those levels, so they're rougher than the peak. It's the total over all the ions that a collision gives, but leaves out excitation followed by autoionisation. Orbitals of like energies are listed together. Atoms beyond Ne have that basis uncontracted, and SBKJC core potentials, after Huo and Kim (Chem. Phys. Lett. 319, 576). Ionisation from those cores is left out.", "on_G₀W₀'s_levels": "The same sum, on ωB97X-D3(BJ)'s orbitals in that basis, with their binding energies from PySCF's G₀W₀ (density-fitted, by analytic continuation), and with no level moved. Each estimates a band of the photoelectron spectrum, without spin–orbit coupling, though beyond about 20 eV a real band often breaks up into satellites. Levels that DFT puts deeper than 40 eV only keep DFT's energies, and are marked so. A level's make-up is Löwdin's, in the free atoms' orbitals.", "dipole_and_polarisability": "ωB97M-V without its VV10 term, in PySCF, with all electrons in x2c-TZVPPall and diffuse functions. The polarisability is the electronic part alone, from the dipole in small static fields."}, "checks_against_measurements": ["On 13 measured peak cross sections of main-group molecules (etchants, CO2 and halides of Si, Ga, Ge and Sn), BEB on Hartree–Fock's levels is off by a mean of 1.54 Å² (20.6%), and it misses the limits that were set beforehand (20% in values, 50% in their differences, and 85% of those with the right sign). Its mean signed error is -9.8%, and its largest is 3.71 Å². Its differences between related molecules are 38% off, and 10 of the 11 that are clearly not zero have the right sign. On those 13, BEB on G₀W₀'s levels is off by 22.7%, and misses the limits too. On 7 more (alcohols, oxides of nitrogen and C2H2), which are too few to judge, the two are off by 12.5% and 20.6%, or 16.1% and 19.5% with a rough value for SiMe4.", "The rates, and the cross sections away from the peak, aren't checked.", "On 240 measured photoelectron bands up to 20 eV, of 50 small closed-shell molecules with no metal (matched in order), G₀W₀ is off by a mean of 0.24 eV (1.6%) and at most 1.0 eV, which passes the limit of 3% that was set beforehand. On 58 measured first bands of closed shells, many with heavy atoms, G₀W₀ is off by a mean of 0.15 eV (1.3%) and at most 0.5 eV, which passes the limit of 3% that was set beforehand. Radicals' aren't checked.", "On 16 measured polarisabilities (of hydrides, halides, three metallocenes and OsO4), ωB97M-V is off by a mean of 0.31 Å³ (3.6%), which passes the limit of 6% that was set beforehand, as do its trends. It had no case like this one, so this counts as unchecked."], "vertical_ionisation_energy_eV": {"ωB97M-V": 9.75, "PBE0-D3(BJ)": 9.7, "r²SCAN-D4": 9.6, "B2GP-PLYP-D3(BJ)": 9.68, "CCSD(T)": 9.73}, "Hartree–Fock_orbitals_[binding_eV,kinetic_eV,electrons]": [[10.2, 20.9, 2, "moved to the ionisation energy"], [10.5, 16.9, 2], [14.8, 44.2, 2], [15.3, 54.8, 2], [18.5, 49.7, 2], [24.4, 18.4, 2], [36.8, 69.6, 2], [560.6, 794.6, 2]], "BEB_cross_section_Å²": {"10 eV": 0.0431, "12 eV": 0.655, "15 eV": 1.62, "20 eV": 3.16, "30 eV": 5.13, "50 eV": 6.54, "70 eV": 6.72, "100 eV": 6.4, "200 eV": 4.94, "500 eV": 2.85, "1000 eV": 1.72}, "its_peak": {"eV": 66, "Å²": 6.73}, "BEB_rate_coefficient_for_Maxwellian_electrons_m³_per_s": {"kT = 2 eV": {"value": 2.9e-16, "with_the_methods'_highest_and_lowest_ionisation_energies": [2.9e-16, 3.1e-16]}, "kT = 3 eV": {"value": 2.1e-15, "with_the_methods'_highest_and_lowest_ionisation_energies": [2.1e-15, 2.2e-15]}, "kT = 5 eV": {"value": 1.2e-14, "with_the_methods'_highest_and_lowest_ionisation_energies": [1.2e-14, 1.2e-14]}, "kT = 10 eV": {"value": 5.4e-14, "with_the_methods'_highest_and_lowest_ionisation_energies": [5.4e-14, 5.5e-14]}}, "on_G₀W₀'s_levels": {"G₀W₀_levels_[binding_eV,kinetic_eV,electrons,make-up]": [[9.9, 27.5, 2, "78% I 5p, 22% O 2p"], [10.3, 18.8, 2, "92% I 5p"], [13.4, 48.6, 2, "77% O 2p, 22% I 5p"], [13.9, 47.1, 2, "65% O 2p, 25% I 5p"], [17.0, 48.5, 2, "62% O 2p"], [22.0, 19.5, 2, "81% I 5s"], [31.6, 68.7, 2, "72% O 2s"], [524.0, 793.9, 2, "100% O 1s", "DFT's"]], "BEB_cross_section_Å²": {"10 eV": 0.0208, "12 eV": 0.601, "15 eV": 1.62, "20 eV": 3.24, "30 eV": 5.36, "50 eV": 6.9, "70 eV": 7.12, "100 eV": 6.8, "200 eV": 5.27, "500 eV": 3.04, "1000 eV": 1.83}, "its_peak": {"eV": 67, "Å²": 7.12}, "BEB_rate_coefficient_for_Maxwellian_electrons_m³_per_s": {"kT = 2 eV": 2.8e-16, "kT = 3 eV": 2.1e-15, "kT = 5 eV": 1.2e-14, "kT = 10 eV": 5.6e-14}, "agreement": "Its first level, at 9.86 eV, is 1% below ωB97M-V's vertical ionisation energy without its spin–orbit shift. Its peak is 6% above that on Hartree–Fock's levels, and its rate at kT = 3 eV is 2% below theirs."}, "in_ωB97M-V": {"dipole_moment_D": 1.39, "mean_polarisability_Å³": 5.94}, "atoms_in_ωB97X-D3(BJ)_Å": "O 0.000 0.000 0.000; H 0.523 -0.757 0.289; I -1.819 -0.300 0.694", "run_times": ["ωB97X-D3(BJ) relaxations of a neutral species, with its vibrations, and its single points in four functionals and with spin–orbit coupling, and its ions at that structure, its Hartree–Fock orbitals and its dipole in small fields, in PySCF (3 atoms): 108 s on 4 vCPUs (AMD EPYC).", "ωB97X-D3(BJ) single points of a neutral and its cation, with the neutral's Hartree–Fock orbitals and G0W0 levels, in PySCF (3 atoms): 17 s on 4 vCPUs (Intel Xeon)."]}